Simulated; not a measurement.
{"title": "Bi dissolved in Ni₂Si", "series": ["Bi in silicides, on a metal's site", "Bi in silicides, on a non-metal's site", "Guests in Ni₂Si, on the Ni site", "Guests in Ni₂Si, on the Si site"], "method": "Plane-wave PAW DFT in our DFT code, in a neutral periodic cell of the ideal crystal, of fixed size, at 0 K, with no zero-point energy or spin–orbit coupling. The learned potential PET-OMat-S 1.0 proposed starting structures, and gives none of the values. r²SCAN relaxed them with quicker settings: a 2×2×2 k-mesh, a smearing of 0.2 eV, coarser grids, larger cores for a host's late metals, and plane waves that fade out around 390 eV. r²SCAN's energies are single points at those structures, on a 7×7×6 mesh (interpolated from a coarser one) with that cutoff at 510 eV and a search for lower electronic and magnetic states, and are extrapolated from a smearing of 0.1 eV to none. PBEsol, RPBE and optB86b-vdW gave single points on the coarse mesh, with spin only where r²SCAN has moments and with those structures stretched to each one's own lattice, and take r²SCAN's correction for the mesh.", "definitions": "A solution energy is that of putting one guest atom in the crystal, and is positive where that costs energy. The guest comes from rhombohedral Bi. A removed host atom goes to a reservoir at either of two limits. Each is where the host meets that pure element (face-centred cubic Ni; diamond-cubic Si) or, if that comes first, where the other element's vacancies cost nothing. Each method has its own limits, which are named as in r²SCAN. These are outer bounds, which ignore antisites, the host's other compounds and any that the guest would form. A relaxation volume is by how much the defect would swell the crystal at a fixed shape (which the bulk modulus also assumes), from the cell's pressure. The strain energy is roughly what that swelling would take off the solution energy, and hasn't been taken off. A route's highest saddle includes the making of any vacancy, and so is its activation energy in equilibrium, along its easiest direction. Routes and sites that aren't listed aren't compared, and may be lower.", "known_errors": "These solution energies haven't been checked against measurements. In compounds, activation energies were on average 51% off the measured ones, and 9 of 10 were too high. That misses our mark for the values. In tests, a final mesh 1.6 times as dense moved 9 solution energies by 0.03 eV on average (0.9% of their size, and 0.06 eV at most). Cells of twice the size moved 15 solution energies by 0.05 eV on average (1.4% of their size, and 0.19 eV at most). VASP in our DFT code's place moved 9 solution energies by 0.01 eV on average (0.3% of their size, and 0.03 eV at most).", "doubts": ["Some of these results are doubtful; see the notes after them."], "host": {"name": "Ni₂Si", "structure": "Co₂Si type", "space_group": "Pnma (62)", "r²SCAN lattice constants, Å": [4.93, 3.698, 7.01], "r²SCAN bulk modulus, GPa": 219, "supercell": "96 sites, at least 10.19 Å from their images", "formation energy, eV per atom": {"r²SCAN": -0.53, "PBEsol": -0.62, "RPBE": -0.51, "optB86b-vdW": -0.54}, "r²SCAN mean Bader charges, e": {"Ni": -0.28, "Si": 0.56}, "r²SCAN chemical potentials, in eV from the pure elements'": {"Ni-rich": {"Ni": 0.0, "Si": -1.58}, "Si-rich": {"Ni": -0.79, "Si": 0.0}}}, "sites": {"on the Ni site": {"solution energy, eV": {"against pure Ni": {"r²SCAN": 5.91, "PBEsol": 5.53, "RPBE": 5.2, "optB86b-vdW": 5.36}, "Ni-rich": {"r²SCAN": 5.91, "PBEsol": 5.53, "RPBE": 5.2, "optB86b-vdW": 5.36}, "Si-rich": {"r²SCAN": 5.12, "PBEsol": 4.59, "RPBE": 4.43, "optB86b-vdW": 4.55}}, "agreement": "r²SCAN, PBEsol, RPBE and optB86b-vdW put its value against pure Ni from 5.20 to 5.91 eV, a spread of 12% of r²SCAN's value.", "in r²SCAN": {"guest's nearest atoms' distances, Å": {"Ni": [2.62, 2.63, 2.63, 2.63, 2.68, 2.71, 2.71, 2.77, 3.33, 3.33], "Si": [2.66, 2.66, 2.74, 2.78, 2.78, 3.29]}, "guest's Bader charge, e": 0.39, "guest's Bader volume, Å³": 16.8, "guest's moment, μB": 0.0, "relaxation volume, Å³": 19.9, "those distances in the perfect crystal, Å": {"Si": [2.32, 2.32, 2.39, 2.55, 2.55], "Ni": [2.54, 2.54, 2.54, 2.54, 2.56, 2.61, 2.69, 2.69]}, "guest's distance from the site, Å": 0.03, "largest move of a host atom, Å": 0.41, "strain energy of the fixed cell, eV": 0.27, "atoms around the guest (x y z from it, Å)": "Ni 0.73 0.00 2.51; Ni 2.54 0.00 0.66; Ni 1.55 -1.86 -1.05; Ni 1.55 1.86 -1.05; Si -1.58 2.02 -0.70; Si -1.58 -2.02 -0.70; Ni -2.60 0.00 0.67; Ni -1.07 1.89 1.61; Ni -1.07 -1.89 1.61; Si 1.10 0.00 -2.51; Ni -2.09 0.00 -1.82; Si 1.38 1.97 1.38; Si 1.38 -1.97 1.38; Si -1.58 0.00 2.88; Ni -0.44 -1.78 -2.77; Ni -0.45 1.78 -2.77", "each Wyckoff site's energy over the lowest, with the quicker settings, eV": [["4c", 0.0], ["4c", 0.27]]}}, "on the Si site": {"solution energy, eV": {"against pure Si": {"r²SCAN": 3.91, "PBEsol": 3.82, "RPBE": 3.54, "optB86b-vdW": 3.53}, "Ni-rich": {"r²SCAN": 2.33, "PBEsol": 1.94, "RPBE": 2.0, "optB86b-vdW": 1.92}, "Si-rich": {"r²SCAN": 3.91, "PBEsol": 3.82, "RPBE": 3.54, "optB86b-vdW": 3.53}}, "agreement": "r²SCAN, PBEsol, RPBE and optB86b-vdW put its value against pure Si from 3.53 to 3.91 eV, a spread of 10% of r²SCAN's value.", "in r²SCAN": {"guest's nearest atoms' distances, Å": {"Ni": [2.47, 2.47, 2.48, 2.52, 2.52, 2.52, 2.53, 2.67, 2.67, 2.74], "Si": [3.15, 3.17]}, "guest's Bader charge, e": 0.29, "guest's Bader volume, Å³": 16.8, "guest's moment, μB": 0.0, "relaxation volume, Å³": 14.7, "those distances in the perfect crystal, Å": {"Ni": [2.29, 2.29, 2.29, 2.3, 2.32, 2.32, 2.39, 2.55, 2.55, 2.68]}, "guest's distance from the site, Å": 0.02, "largest move of a host atom, Å": 0.24, "strain energy of the fixed cell, eV": 0.15, "atoms around the guest (x y z from it, Å)": "Ni 0.70 2.00 1.27; Ni 0.70 -2.00 1.27; Ni -0.24 0.00 -2.47; Ni -1.32 2.04 -0.65; Ni -1.32 -2.04 -0.65; Ni -0.88 0.00 2.36; Ni 2.51 0.00 0.37; Ni 1.24 -1.92 -1.38; Ni 1.24 1.92 -1.38; Ni -2.71 0.00 0.37; Si 2.47 0.00 -1.96; Si -2.52 0.00 -1.94; Ni 1.64 0.00 2.81; Si -2.13 1.87 1.60; Si -2.13 -1.87 1.60"}}}, "compared": {"Ni-rich": {"lowest of these sites": {"r²SCAN": "Si site", "PBEsol": "Si site", "RPBE": "Si site", "optB86b-vdW": "Si site"}, "each route's highest saddle over the guest on its lowest site, eV": {"by Ni vacancies": {"r²SCAN": 5.44, "PBEsol": 5.59, "RPBE": 4.98, "optB86b-vdW": 5.3}}}, "Si-rich": {"lowest of these sites": {"r²SCAN": "Si site", "PBEsol": "Si site", "RPBE": "Si site", "optB86b-vdW": "Si site"}, "each route's highest saddle over the guest on its lowest site, or in a pair with a vacancy where that lies lower, eV": {"by Ni vacancies": {"r²SCAN": 2.28, "PBEsol": 2.15, "RPBE": 1.9, "optB86b-vdW": 2.08}}, "such a pair's depth under the lowest site, with its vacancy paid for and with no clusters, eV": {"on Ni sites": {"r²SCAN": -0.1, "PBEsol": 0.31, "RPBE": -0.13, "optB86b-vdW": -0.17}}}}, "notes_on_the_results": {"doubts": ["The route by Ni vacancies has doubts, which its own record lists."]}, "run_times": ["r²SCAN relaxation of the perfect supercell, in our DFT code (96 atoms): 31 s on 16 vCPUs (AMD EPYC).", "r²SCAN single points at the full cutoff, on the fine mesh with a search for lower electronic states, and on the coarse mesh, in our DFT code, 3 runs (96 atoms): 29 to 42 s each on one H100.", "single points in PBEsol, RPBE, optB86b-vdW, in our DFT code, 3 runs (96 atoms): 11 to 16 s each on one H100.", "relaxations of a reference crystal or molecule in each functional, in our DFT code, 8 runs (1 to 12 atoms): 6 to 62 s each on 8 vCPUs (AMD EPYC).", "a search for single sites' forms with the learned potential PET-OMat-S 1.0, which only proposes structures, 2 runs (96 atoms): 59 to 93 s each on 4 vCPUs (AMD EPYC).", "r²SCAN relaxations of one site, in our DFT code, 2 runs (96 atoms): 52 to 100 s each on 8 vCPUs (AMD EPYC 9755)."]}